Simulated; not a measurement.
{"formula": "Pb2CrTaO6", "space_group": "Fm-3m", "property": "relaxed structure and formation energy", "method": {"name": "r²SCAN+U (U = 1 eV on Cr)", "program": "dft", "known_error": "On oxides and halides with a U in our tests, it missed measured formation enthalpies by 0.03 eV per atom and volumes by 1% on average. Its competing phases and elements may have used any of our builds. Put on one zero, their energies agreed within 0.13 meV per atom in nine of ten, but about one magnetic run in fifty ended in another state."}, "notes": ["A learned potential took the relaxation's first steps, and DFT finished it. No distortion of lower symmetry was looked for, except any that an order of spins or orbitals brings, so the crystal may be unstable against one.", "The values with spin–orbit coupling rest on a further run, with no atom moved and the spins started along c. All the others leave it out. In our tests on four compounds of Pb, formation energies lay 0.12 eV per atom below measured enthalpies on average without the coupling, and 0.03 below with it.", "The hull is built from a list of measured and predicted phases of these elements, in the same method. Most of those were relaxed by a learned potential and then loosely by DFT, which in a few left the potential's cell as it was.", "The energies of the metals with a U, and of O₂, F₂ and Cl₂, each have a shift that is fitted to measured formation enthalpies.", "The formation energy is relative to fcc Pb, Cr's fitted energy, bcc Ta and O₂'s fitted energy.", "Our list of phases has no other structure of this formula, so none was compared.", "Its gap is called direct or indirect in the zone of the magnetic cell, which is twice as large as the crystal's primitive cell and folds its bands.", "In our tests on oxides, the gap in r²SCAN with a U missed measured ones by 0.5 eV on average, and was about as often too wide as too narrow.", "With spin–orbit coupling a gap in r²SCAN+U is usually too narrow, so it needn't be nearer the real one than the gap without.", "r²SCAN+U can choose the wrong magnetic order, or give one to a crystal that really has none."], "structure": {"cell": {"a": 7.946}, "sites": [["Pb", "8c", 0.25, 0.25, 0.25], ["Cr", "4a", 0, 0, 0], ["Ta", "4b", 0.5, 0.5, 0.5], ["O", "24e", 0.2503, 0, 0]], "relaxed_in": "r²SCAN+U (U = 1 eV on Cr)", "before_relaxation": {"source": "a calculated one from the Alexandria database", "space_group": "Fm-3m", "cell": {"a": 8.041}, "sites": [["Pb", "8c", 0.25, 0.25, 0.25], ["Cr", "4a", 0, 0, 0], ["Ta", "4b", 0.5, 0.5, 0.5], ["O", "24e", 0.2511, 0, 0]]}}, "values": {"formation_energy_eV_per_atom": -2.276, "energy_above_hull_meV_per_atom": 30, "band_gap_eV": 2.62, "gap_is_direct": true, "least_direct_gap_eV": 2.62, "density_g_per_cm3": 9.84, "volume_Å3_per_atom": 12.54, "magnetic_order": "antiferromagnetic", "kind_of_order_is_decided_in_this_method": true, "net_moment_μB_per_formula_unit": 0.0, "formation_energy_with_spin_orbit_eV_per_atom": -2.205, "band_gap_with_spin_orbit_eV": 2.27, "dimensions_of_bonding": 3, "is_polar": false, "nearest_neighbours_Å": {"Ta–O": 1.98, "Cr–O": 1.99, "Pb–O": 2.81}, "neighbours": {"Pb": "12 O at 2.81 Å [PbO₁₂ cuboctahedron]", "Cr": "6 O at 1.99 Å [CrO₆ octahedron]", "Ta": "6 O at 1.98 Å [TaO₆ octahedron]", "O": "1 Ta at 1.98 Å, 1 Cr at 1.99 Å (Ta–O–Cr 180°) and 4 Pb at 2.81 Å"}, "shortest_distances_of_other_pairs_Å": {"Pb–Cr": 3.44, "Pb–Ta": 3.44, "Pb–Pb": 3.97, "Cr–Ta": 3.97}, "lowest_mixture_of_other_formulas": [{"formula": "Pb14Ta10O39", "space_group": "Amm2", "share_of_atoms": 0.63, "formation_energy_eV_per_atom": -2.466, "structure_is_by_analogy": true}, {"formula": "Cr2O3", "space_group": "R-3c", "share_of_atoms": 0.25, "formation_energy_eV_per_atom": -2.375, "structure_is_from": "the Materials Project"}, {"formula": "PbO", "space_group": "P4/nmm", "share_of_atoms": 0.12, "formation_energy_eV_per_atom": -1.322, "structure_is_from": "the Materials Project"}], "energy_above_that_mixture_meV_per_atom": 30}, "notes_on_the_results": {"notes": ["Through its 12 O, Pb shares faces with 6 Pb, 4 Cr and 4 Ta, and corners with 12 Pb. Through its 6 O, Cr shares faces with 8 Pb, and corners with 6 Ta. Through its 6 O, Ta shares faces with 8 Pb, and corners with 6 Cr.", "Occupations of the d shells' natural orbitals, out of 1 for each spin, with U = 1 eV on Cr: Cr, majority 0.98 × 3, 0.29 × 2 and minority 0.23 × 2, 0.10 × 2, 0.09."]}, "run_times": {"relaxation_and_ground_state": ["The learned potential PET-OMat, first guess at the structure, which DFT may not use (10 atoms): 8 s on 4 vCPUs (AMD EPYC).", "r²SCAN+U single point, 7 runs (spin-polarised): from 6 s (10 atoms, 4×4×4 k-mesh, light settings) to 12 s (20 atoms, 32 k-points, light settings) on 4 vCPUs (Intel Xeon), summing to 73 s.", "r²SCAN+U single point (20 atoms, 216 k-points, spin-polarised): 11 s on 16 vCPUs (Intel Xeon).", "r²SCAN+U relaxation (10 atoms, 4×4×4 k-mesh, spin-polarised, 5 steps): 10 s on 4 vCPUs (Intel Xeon).", "r²SCAN+U single point (10 atoms, 4×4×4 k-mesh, light settings): 4 s on 4 vCPUs (Intel Xeon).", "r²SCAN+U single point with band energies, 2 runs (20 atoms, 216 k-points, spin-polarised): 12 s (bands at 48 k-points) and 14 s (bands at 8 k-points) on 16 vCPUs.", "r²SCAN+U single point with band energies (20 atoms, 36 k-points, bands at 9 k-points, spin-polarised): 23 s on 4 vCPUs (Intel Xeon).", "r²SCAN+U+SOC single point with band energies, 2 runs (20 atoms, 36 k-points): 20 s (with a search for the band edges over many further k-points) and 24 s (bands at 9 k-points) on 16 vCPUs (Intel Xeon).", "Together these used 29 vCPU-minutes."]}}